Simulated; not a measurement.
{"material": "amorphous Al₅₉Ge₄₁ oxide", "nominal_atomic_percent": {"Al": 21.81, "Ge": 15.16, "O": 63.03}, "how_its_cells_were_made": "The learned potential PET-MAD-S 1.6 cooled 6 melts of about 100 atoms (starting temperature 3200 to 3600 K) at 71 to 79 K/ps, with its pressure corrected to DFT's, to 45% of their starting temperature, and then to 300 K in a few ps. VASP, in r²SCAN+rVV10 without spin, then relaxed each glass's atoms and volume at 0 K. Springs kept the hot anions from pairing. So fast a quench leaves more disorder than a real glass has, and the composition may really crystallise or unmix.", "cell": "Number 3 of 6. One cell's values scatter about the glass's.", "atoms_in_the_cell": {"Al": 22, "Ge": 16, "O": 65}, "structure": {"method": "A learned potential's quench, last relaxed in r²SCAN+rVV10 by our DFT code.", "cubic_cell_side_angstrom": 10.66, "positions_angstrom": {"Al": [[2.44, 6.37, 2.75], [7.14, 2.83, 1.82], [7.57, 9.23, 4.7], [4.2, 1.11, 8.36], [8.48, 2.54, 6.92], [2.27, 9.94, 6.73], [3.7, 3.73, 1.73], [9.47, 5.12, 1.27], [2.7, 4.63, 4.91], [7.11, 4.87, 7.87], [3.86, 8.62, 1.43], [2.48, 9.68, 10.0], [4.18, 6.59, 7.3], [5.09, 8.93, 6.61], [6.59, 0.56, 6.85], [6.13, 10.58, 3.0], [5.16, 7.44, 4.0], [9.31, 6.95, 6.45], [1.28, 10.04, 2.23], [2.58, 3.58, 9.53], [0.57, 1.96, 5.6], [8.65, 1.42, 4.25]], "Ge": [[0.24, 8.69, 8.56], [4.58, 0.96, 1.04], [6.26, 5.39, 2.2], [5.15, 5.51, 10.12], [4.95, 3.41, 6.79], [9.13, 3.0, 9.83], [3.5, 0.51, 4.59], [8.35, 7.1, 9.49], [1.76, 7.18, 6.04], [10.2, 4.41, 4.41], [0.29, 0.9, 8.66], [5.77, 8.92, 9.38], [10.53, 9.46, 4.6], [2.15, 6.34, 9.98], [1.67, 1.78, 0.69], [6.97, 1.05, 9.86]], "O": [[6.89, 3.57, 6.68], [9.37, 6.41, 0.04], [7.58, 2.53, 0.02], [3.65, 2.88, 8.24], [4.03, 3.58, 5.35], [9.53, 5.62, 5.42], [8.15, 6.4, 7.74], [4.78, 7.39, 5.68], [6.28, 1.23, 1.7], [1.57, 4.97, 9.15], [0.67, 10.11, 9.76], [6.8, 7.6, 10.08], [5.28, 6.32, 1.05], [2.81, 8.1, 7.17], [7.78, 4.74, 1.64], [2.15, 1.05, 5.76], [6.97, 10.03, 10.26], [10.34, 5.03, 2.8], [4.21, 8.86, 10.29], [2.09, 3.45, 0.76], [4.84, 10.01, 1.82], [6.21, 8.79, 3.65], [3.13, 4.78, 3.09], [3.85, 9.94, 5.84], [8.73, 3.77, 8.29], [1.68, 6.39, 4.39], [2.15, 6.38, 1.03], [0.6, 0.9, 1.66], [9.53, 2.92, 5.21], [5.55, 3.77, 2.1], [1.6, 7.94, 9.46], [5.14, 0.84, 4.16], [6.71, 5.01, 9.59], [2.21, 9.1, 1.08], [7.45, 1.35, 8.21], [2.51, 10.45, 3.39], [2.99, 0.64, 0.12], [5.25, 5.12, 7.46], [0.02, 9.05, 2.95], [9.1, 8.48, 5.3], [0.47, 10.06, 7.38], [9.53, 1.3, 9.66], [10.46, 1.9, 7.24], [3.62, 2.01, 2.06], [1.34, 8.91, 5.38], [1.36, 2.11, 9.52], [2.75, 5.69, 6.46], [4.1, 4.16, 10.58], [5.41, 7.83, 7.97], [3.84, 6.39, 9.26], [0.25, 7.29, 7.15], [6.69, 9.57, 6.15], [2.84, 10.58, 8.35], [1.16, 3.64, 4.92], [7.87, 1.25, 5.84], [5.13, 1.6, 6.86], [3.77, 7.58, 2.88], [9.2, 8.5, 8.81], [5.18, 1.39, 9.98], [8.33, 2.52, 2.98], [10.3, 0.57, 4.7], [7.86, 10.57, 3.63], [6.22, 6.09, 3.73], [10.05, 3.77, 0.34], [5.4, 10.25, 8.11]]}}, "density": {"method": "The volume that VASP's r²SCAN+rVV10 gave after the learned potential's quench.", "known_error": "It was 4% from the measured density (root mean square) in 45 oxide glasses and dense films.", "g_per_cm3": 3.83}, "thermal_conductivity": {"method": "Calculated by the harmonic theory of Allen and Feldman, in r²SCAN+rVV10 without spin, by our plane-wave PAW DFT code. That relaxed the cell's atoms again at its volume, to 0.003 eV/Å, and found its force constants by perturbation theory, at 500 eV and Γ. They were interpolated to 4×4×4 wavevectors, with the long-ranged forces of the Born charges. A mode's diffusivity sums its couplings to the others by the heat flux, and we gave that sum's delta function a Gaussian's standard deviation of 1.4 meV, which is four spacings of the lower half of the modes. The modes have Bose–Einstein statistics, and the structure is frozen at every temperature. Anharmonicity, the long free paths of sound waves, any electrons' heat and a film's interfaces are left out.", "known_error": "It usually reads low, and it failed its check on films. For about 55 bulk oxide glasses at room temperature, it gave a median 0.8 of the measured value, and 0.65 to 1.1 for eight in ten. About a quarter of those were measured as diffusivities, which we multiplied by our own heat capacities. For 19 oxide and nitride films the median was 0.8 too, but that range was 0.5 to 1.6, and it predicted the changes between one laboratory's films no better than assuming none. In–Zn and In–Ga–Zn oxides read 0.45 to 0.75, and no oxide of Hf or Zr could be checked. Other temperatures are nearly unchecked, and the cold values can be much lower still, as Si₃N₄'s was at 100 K.", "at_300_k_w_per_m_k": 0.95, "along_x_y_and_z_at_300_k_w_per_m_k": [0.895, 1.01, 0.944], "by_temperature_w_per_m_k": {"100 K": 0.408, "150 K": 0.611, "200 K": 0.761, "250 K": 0.87, "300 K": 0.95, "400 K": 1.05, "500 K": 1.11, "600 K": 1.15}}, "dielectric_response": {"method": "Perturbation theory in r²SCAN+rVV10 by our DFT code, on a shifted 2×2×2 mesh, with the ions' part from the harmonic modes at Γ. One soft mode can dominate that part in a cell.", "known_error": "These weren't themselves checked against measurements. In 356 oxide cells both constants were a median 2% above those of a method in VASP, whose static constant erred by about 25% against measured oxides. That one was 1.6 to 1.8 times too high for five of nine films with much La or Zr, and only 0.4 to 0.6 of the four highest measured constants, those of Nb₂O₅, SrTa₂O₆, LaLuO₃ and a bismuth borate.", "electronic_dielectric_constant": 2.97, "static_dielectric_constant": 9.03, "mean_born_charges_e": {"Al": 2.85, "Ge": 3.37, "O": -1.8}}, "run_times": ["r²SCAN+rVV10 relaxation, perturbation theory with a field and Allen–Feldman sums in our DFT code (103 atoms): 420 s on 16 vCPUs (AMD EPYC)."]}